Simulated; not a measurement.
{"formula": "C7H6N4S", "space_group": "P-1", "property": "relaxed structure and formation energy", "method": {"name": "r²SCAN+rVV10", "program": "dft", "known_error": "On molecular and organic crystals with hydrogen in our tests, none with a Hubbard U, it put 14 formation energies 0.1 eV per atom below their measured enthalpies, and made volumes 5% too small, on average. Its competing phases and elements may have used any of our builds. Put on one zero, their energies agreed within 0.13 meV per atom in nine of ten, but about one magnetic run in fifty ended in another state."}, "notes": ["The hull is built from a list of measured and predicted phases of these elements, in the same method. Most of those were relaxed by a learned potential and then loosely by DFT, which in a few left the potential's cell as it was.", "The formation energy leaves out zero-point energy, which matters with so much hydrogen.", "The cohesive energy is relative to free atoms, and not to free molecules.", "An organic compound can lie far above the hull and still keep, since its bonds change only over high barriers.", "The groups are judged by their atoms' distances, and leave out bonds to metals.", "A label such as C1 counts that element's sites, in the structure's order.", "The formation energy is relative to graphite, H₂ molecules, N₂ molecules and orthorhombic S₈.", "Our list of phases has no other structure of this formula, so none was compared.", "In a crystal of molecules, the gap in r²SCAN+rVV10 was typically 35 to 45% narrower than by G₀W₀ in our tests."], "structure": {"cell": {"a": 3.784, "b": 8.569, "c": 11.742, "alpha": 86.89, "beta": 89.66, "gamma": 83.25}, "sites": [["C", "2i", 0.0303, 0.249, 0.2408], ["C", "2i", 0.06, 0.6794, 0.6548], ["C", "2i", 0.0564, 0.0316, 0.8261], ["C", "2i", 0.0744, 0.9047, 0.7444], ["C", "2i", 0.1766, 0.3571, 0.1673], ["C", "2i", 0.3184, 0.3351, 0.0583], ["C", "2i", 0.3461, 0.7699, 0.472], ["H", "2i", 0.2175, 0.9245, 0.1527], ["H", "2i", 0.129, 0.7753, 0.4106], ["H", "2i", 0.186, 0.1303, 0.7905], ["H", "2i", 0.1898, 0.9892, 0.9062], ["H", "2i", 0.5013, 0.867, 0.452], ["H", "2i", 0.4867, 0.3425, 0.5318], ["N", "2i", 0.003, 0.4677, 0.357], ["N", "2i", 0.2064, 0.7864, 0.5861], ["N", "2i", 0.2135, 0.9222, 0.6412], ["N", "2i", 0.4435, 0.3145, 0.9692], ["S", "2i", 0.1757, 0.5296, 0.2375]], "relaxed_in": "r²SCAN+rVV10", "before_relaxation": {"source": "a measured one from the Crystallography Open Database", "space_group": "P-1", "cell": {"a": 3.859, "b": 8.404, "c": 12.541, "alpha": 87.52, "beta": 85.34, "gamma": 81.58}, "sites": [["C", "2i", 0.0156, 0.2519, 0.2358], ["C", "2i", 0.0617, 0.6778, 0.6634], ["C", "2i", 0.0938, 0.0272, 0.8316], ["C", "2i", 0.1006, 0.9037, 0.7512], ["C", "2i", 0.1636, 0.3589, 0.1653], ["C", "2i", 0.2952, 0.3381, 0.0564], ["C", "2i", 0.3491, 0.7677, 0.4862], ["H", "2i", 0.1441, 0.9397, 0.1408], ["H", "2i", 0.1674, 0.7464, 0.4431], ["H", "2i", 0.1892, 0.1184, 0.799], ["H", "2i", 0.2319, 0.9834, 0.8891], ["H", "2i", 0.4344, 0.865, 0.4603], ["H", "2i", 0.4616, 0.3202, 0.5179], ["N", "2i", 0.011, 0.4678, 0.3499], ["N", "2i", 0.2084, 0.7856, 0.5966], ["N", "2i", 0.2326, 0.9225, 0.6517], ["N", "2i", 0.4057, 0.318, 0.97], ["S", "2i", 0.1834, 0.5305, 0.2342]]}}, "values": {"formation_energy_eV_per_atom": 0.119, "energy_above_hull_meV_per_atom": 306, "cohesive_energy_eV_per_atom": 4.89, "band_gap_eV": 2.14, "gap_is_direct": false, "least_direct_gap_eV": 2.17, "density_g_per_cm3": 1.57, "volume_Å3_per_atom": 10.49, "magnetic_order": "none", "covalent_groups_of_non_metals_per_formula_unit": {"C7H6N4S": 1}, "dimensions_of_bonding": 0, "is_polar": false, "nearest_neighbours_Å": {"C–H": 1.09, "C–N": 1.16, "C–C": 1.39, "N–S": 1.63}, "neighbours": {"C1": "3 C (1 at 1.39 and 2 at 1.42 Å)", "C2": "2 N at 1.33 and 1.35 Å and 1 C at 1.42 Å", "C3": "3 H at 1.09 Å and 1 C at 1.48 Å", "C4": "1 N at 1.33 Å and 2 C at 1.42 and 1.48 Å", "C5": "2 C at 1.39 and 1.40 Å (128° apart) and 1 S at 1.73 Å", "C6": "1 N at 1.16 Å and 1 C at 1.40 Å (N–C–C 178°)", "C7": "3 H at 1.09 Å and 1 N at 1.45 Å", "H1, H2, H3, H4, H5 and H6": "1 C at 1.09 Å", "N1": "1 C at 1.33 Å and 1 S at 1.63 Å (C–N–S 107°)", "N2": "2 C at 1.35 and 1.45 Å and 1 N at 1.36 Å", "N3": "1 C at 1.33 Å and 1 N at 1.36 Å (C–N–N 109°)", "N4": "1 C at 1.16 Å", "S": "1 N at 1.63 Å and 1 C at 1.73 Å (N–S–C 97°)"}, "lowest_mixture_of_other_formulas": [{"formula": "C3H6N6", "space_group": "P2_1/c", "share_of_atoms": 0.463, "formation_energy_eV_per_atom": -0.23}, {"formula": "C", "share_of_atoms": 0.296}, {"formula": "(NH4)2S5", "space_group": "P2_1/c", "share_of_atoms": 0.139, "formation_energy_eV_per_atom": -0.3, "structure_is_from": "the Materials Project"}, {"formula": "(NH4)2S", "space_group": "Fm-3m", "share_of_atoms": 0.102, "formation_energy_eV_per_atom": -0.377, "structure_is_from": "OQMD"}], "energy_above_that_mixture_meV_per_atom": 306}, "measured": ["Measured at 100 K: a = 3.859 Å, b = 8.404 Å, c = 12.541 Å, α = 87.52°, β = 85.34° and γ = 81.58° (Koyioni et al., The Journal of organic chemistry, 2014; COD 4029353). The relaxed volume is 5.8% smaller. In the measured cell, the relaxed fractional coordinates put every atom but H within 0.18 Å of its measured place, and every H within 0.49 Å. A measured place of H is often rough, above all where it was found with X-rays, which hardly see H and put it too near the atom that it is bonded to.", "Measured: volume 11.13 Å³/atom (100 K, diffraction)."], "notes_on_the_results": {"notes": ["DFT reaches this structure both by itself and after a learned potential has taken the relaxation's first steps. No distortion of lower symmetry was looked for, except any that an order of spins or orbitals brings, so the crystal may be unstable against one.", "Its volume ends 6% smaller and its cell's c ends 6% shorter than in the measured structure from which it began. The calculation leaves out thermal and zero-point expansion.", "The strongest bonds, judged by their lengths, form separate C₇H₆N₄S groups, and the shortest contact between those is H–H at 2.34 Å. Between atoms other than H it is N–S at 3.13 Å.", "No moments survive from a start with parallel spins.", "The band gap is indirect, from a point near k = (0.15, 0.21, −0.33) to Γ. The least direct gap lies at a point near k = (0.06, 0.03, −0.32). Here k is in the reciprocal axes of the conventional cell."]}, "run_times": {"relaxation_and_ground_state": ["The learned potential PET-MAD, first guess at the structure, which DFT may not use (36 atoms): 25 s on 4 vCPUs (AMD EPYC).", "r²SCAN+rVV10 single point, 2 runs (36 atoms, 24 k-points, spin-polarised): 13 to 15 s each on 16 vCPUs (Intel Xeon).", "r²SCAN+rVV10 relaxation, 5 runs (36 atoms): from 11 s (24 k-points, 2 steps) to 29 s (120 k-points, 2 steps) on 16 vCPUs (Intel Xeon), summing to 1.8 min.", "r²SCAN+rVV10 single point with band energies, 3 runs (36 atoms, 24 k-points): from 13 s (bands at 30 k-points) to 28 s (bands at 53 k-points) on 16 vCPUs (Intel Xeon), summing to 57 s.", "Together these used 53 vCPU-minutes."]}}